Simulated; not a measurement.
{"formula": "Li2CeSbSe4", "space_group": "I-4m2", "property": "band gap", "method": {"name": "HSE06, without phonons or spin–orbit coupling", "program": "dft", "known_error": "We have no test on such magnets, and in our tests on 44 magnetic insulators of 3d metals HSE06 missed the measured gap by 0.7 eV on average."}, "notes": ["Whether the gap is direct is judged in the zone of the magnetic cell, which is twice as large as the crystal's primitive cell and folds its bands.", "HSE06 with spin–orbit coupling isn't set up here for magnets.", "Spin–orbit coupling, which is left out, splits a partly filled f shell, and may change this gap markedly.", "The remaining notes are on the crystal's structure and ground state.", "r²SCAN leaves the 4f electron of trivalent Ce at the Fermi level, which can make an insulator a metal. A partly filled 4f shell has several states in r²SCAN, and a calculation can end in one that is up to 0.1 eV per atom above the lowest.", "r²SCAN can give a metal moments that are too large, or that the real one lacks, and can choose the wrong order."], "caution": "The crystal's structure or ground state is in some doubt; see the notes after the results.", "structure": {"cell": {"a": 5.795, "c": 11.649}, "sites": [["Li", "2a", 0, 0, 0], ["Li", "2c", 0, 0.5, 0.25], ["Ce", "2b", 0, 0, 0.5], ["Sb", "2d", 0, 0.5, 0.75], ["Se", "4e", 0, 0, 0.2457], ["Se", "4f", 0, 0.5, 0.5036]], "relaxed_in": "r²SCAN", "starting_structure": "a calculated one from the Alexandria database"}, "values": {"band_gap_eV": 0.14, "gap_type": "indirect", "least_direct_gap_eV": 0.18, "band_gap_with_spin_orbit_eV": null}, "ground_state": {"method": "r²SCAN", "program": "dft", "energy_above_hull_meV_per_atom": 21, "band_gap_eV": 0.0, "band_gap_with_spin_orbit_eV": 0.0, "magnetic_order": "antiferromagnetic", "kind_of_order_is_decided_in_this_method": false}, "notes_on_the_results": {"notes": ["The remaining notes are on the crystal's structure and ground state.", "The magnetic order is undecided, since the lowest states are too close to rank with confidence."]}, "run_times": {"this_property": ["HSE06 single point with band energies, 14 runs (16 atoms, 75 k-points, spin-polarised): from 6.5 min (bands at 4 k-points) to 13 min (bands at 9 k-points) on 32 vCPUs, summing to 2.1 h.", "PBEsol+U single point, 2 runs (16 atoms, 8 k-points, spin-polarised): 21 to 39 s each on 4 vCPUs (Intel Xeon).", "PBEsol+U search for the lowest filling of the orbitals (16 atoms, 8 k-points, spin-polarised, light settings): 27 s on 4 vCPUs (Intel Xeon).", "Together these used 67 vCPU-hours."]}}